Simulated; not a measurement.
{"formula": "CuVTe2", "space_group": "P2_1/m", "property": "magnetic ground state among collinear orders", "method": {"name": "r²SCAN", "program": "dft", "known_error": "On metals of V to Ni other than oxides and halides in our tests, it told rightly whether a magnet has a net moment or is an antiferromagnet in 82 of 96, made strong magnets' net moments 14% too large on average, and gave moments to 13 of 22 that have no magnetic order. Its competing phases and elements may have used any of our builds. Put on one zero, their energies agreed within 0.13 meV per atom in nine of ten, but about one magnetic run in fifty ended in another state."}, "notes": ["The moments are spins alone, and a site's is that within a sphere whose radius is about 0.4 of its atom's shortest bond.", "A label such as Te1 counts that element's sites, in the structure's order.", "The values with spin–orbit coupling rest on a further run, with no atom moved and the spins started along c. All the others leave it out.", "The polarisation is averaged over about 0.1 eV.", "Moments that are too large can reverse the polarisation's sign, as they do in iron.", "In our tests r²SCAN made most magnetic metals' net moments too large, a few by over half. A weak moment can be several times too large, and even a large one may not be real."], "caution": "Some of these results are doubtful; see the notes after them.", "structure": {"cell": {"a": 6.804, "b": 4.039, "c": 7.08, "beta": 108.71}, "sites": [["Cu", "2e", 0.1029, 0.25, 0.095], ["V", "2e", 0.299, 0.25, 0.5043], ["Te", "2e", 0.5067, 0.25, 0.2398], ["Te", "2e", 0.9904, 0.25, 0.7078]], "relaxed_in": "r²SCAN", "starting_structure": "a calculated one from the Alexandria database"}, "values": {"magnetic_order": "ferromagnetic", "kind_of_order_is_decided_in_this_method": false, "net_moment_μB_per_formula_unit": 2.01, "magnetisation_T": 0.25, "site_moments_μB": {"Cu": -0.04, "V": 2.08, "Te1": -0.13, "Te2": -0.09}, "spin_polarisation_at_fermi_level_percent": 81, "with_spin_orbit": {"sizes_of_spin_moments_μB": {"V": 2.1}, "net_spin_moment_μB_per_formula_unit": 2.03}, "without_it_on_the_same_k_points": {"sizes_of_spin_moments_μB": {"V": 2.08}, "net_spin_moment_μB_per_formula_unit": 2.01}, "list_of_orders": [{"order": "parallel spins", "energy_meV_per_magnetic_atom": 0}, {"order": "spins opposed in none of the V–V pairs at 3.42 Å, none at 4.52 Å and all at 6.96 Å", "energy_meV_per_magnetic_atom": 3.0}, {"order": "spins opposed in none of the V–V pairs at 3.42 Å, all at 4.52 Å and all at 6.96 Å", "energy_meV_per_magnetic_atom": 20}, {"order": "spins opposed in none of the V–V pairs at 3.42 Å, all at 4.52 Å and none at 6.96 Å", "energy_meV_per_magnetic_atom": 20}, {"order": "spins opposed in all of the V–V pairs at 3.42 Å, none at 4.52 Å and all at 6.96 Å", "energy_meV_per_magnetic_atom": 155}]}, "ground_state": {"method": "r²SCAN", "program": "dft", "energy_above_hull_meV_per_atom": 6}, "notes_on_the_results": {"notes": ["By their coarse meshes of k-points, the list's energies can be several meV off.", "The magnetic order is undecided, since the lowest states are too close to rank with confidence. One of them has opposed spins and no net moment, and the values are for another.", "This is the lowest state found from 14 collinear starts. The list's distances and energies, per V, are from rougher runs with fewer k-points, on the structure relaxed from parallel spins. With the full k-points, and relaxed only where that promised a gain, the best other state lies 3.0 meV per V higher. The list leaves out further states, from +39 up.", "It isn't a half-metal: the minority spin has a gap of 0.34 eV, but the Fermi level lies 0.23 eV below it.", "Spin–orbit coupling takes the ground state's density of states at the Fermi level from 0.14 to 0.19 per eV per atom."]}}